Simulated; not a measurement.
{"material": "Fm-3m Rh₂P(111) on Cmcm HfTe₅(010)", "family": "joints between two conductors", "design": {"substrate": "HfTe5", "film": "Rh2P", "fit": 1}, "method": "One abrupt interface between two stoichiometric slabs in vacuum, at 0 K, with the film strained to the substrate. Each crystal was relaxed beforehand in r²SCAN+rVV10 in VASP. The learned potential PET-MAD ranked its faces and endings, and with D3 chose the arrangement, and but for a ferromagnet set the film's thinning and inner displacements and each slab's far face, which DFT holds as they are. r²SCAN+rVV10 in our DFT code (PAW, 480 eV, dipole correction) relaxed up to 6 Å on each side of the interface, and the same atoms of each slab alone, for up to three pairs of endings. The values are those of the pair with the highest work of separation less what its two cuts cost in the potential.", "check_against_measurements": {"summary": "The works were compared with published values for 30 pairs. The 6 pairs of solid elements, whose values rest on estimated surface energies, were 0.27 J/m² off (root mean square), but the 24 of a metal on a carbide, nitride or boride, mostly measured as liquid drops and then raised by 28% (the median by which the solid metals' calculated surface energies exceed their liquids' measured surface tensions), were 1.3 J/m² too high on average, and their differences hardly beat predicting none (1.15 against 1.26 J/m²). The work functions of 41 faces, nearly all of elements, were 0.31 eV off, and 0.11 eV too low on average. Works between other compounds, and the distance, are unchecked. About a fifth of the library was added after this comparison: most of its magnets, ordered alloys and semimetals, every crystal of over 24 atoms, and those with Pr, Nd or a noble gas.", "properties": {"work of separation": {"bar": "missed, with an error in a change of 1.18 J/m², against a bar of 0.45 and 1.44 for predicting no change", "least_change_taken_as_resolved": "1.45 J/m²"}, "contact potential": {"bar": "missed, with an error in a change of 0.41 eV, against a bar of 0.30 and 0.82 for predicting no change", "least_change_taken_as_resolved": "0.45 eV"}}}, "warnings": ["Nothing tests whether the two crystals would react, or whether this interface could be grown. Other faces, endings or oxygen contents can give very different values."], "substrate": {"formula": "HfTe5", "space_group": "Cmcm", "lattice_lengths_A": [3.994, 14.745, 13.71], "face": "(010)", "cells_in_the_ending": 1, "outer_planes_before_relaxing": "Te₂, HfTe at 1.5 Å, Te₂ at 2.1 Å", "bare_work_function_eV": 4.53}, "film": {"formula": "Rh2P", "space_group": "Fm-3m", "lattice_lengths_A": [5.498, 5.498, 5.498], "face": "(111)", "cells_in_the_ending": 1, "outer_planes_before_relaxing": "Rh, P at 0.8 Å, Rh at 1.6 Å", "bare_work_function_eV": 4.75}, "fit": "4 cells of Rh₂P(111) on 1 of HfTe₅(010), with [10-1] along [100], in 54.8 Å² and 72 atoms; the film is strained by +2.8% and +1.8% in the plane and −2.5% along its normal", "values": {"work_of_separation_J_per_m2": 0.9, "shortest_distance_across_A": 2.54, "contact_potential_eV": 0.22}, "standard_errors": {}, "definitions": {"work_of_separation_J_per_m2": "The energy to part the interface into two relaxed slabs, with the film still strained.", "shortest_distance_across_A": "The shortest distance between an atom of the substrate and one of the film.", "contact_potential_eV": "The film's work function less the substrate's, on the bare faces that join."}, "search": ["the learned potential PET-MAD, with D3's dispersion, relaxed 32 placings, and has a work of separation of 1.19 J/m² for this one", "HfTe₅ ends, before relaxing and in one cell of its face, in Te₂, HfTe at 1.5 Å, Te₂ at 2.1 Å", "Rh₂P ends, before relaxing and in one cell of its face, in Rh, P at 0.8 Å, Rh at 1.6 Å"], "other_endings": [], "bonding": "shortest distance across 2.54 Å (Rh–Te, the film's atom first); contacts within 1.17 times their covalent radii and 0.7 Å of both atoms' shortest: Rh–Te 12.8 per nm² at 2.54–3.09 Å, Rh–Hf 1.8 per nm² at 3.22 Å", "structure": {"cell_A": [[3.994, 0.0, 0.0], [0.0, 13.71, 0.0], [0.0, 0.0, 38.4]], "symbols": "Te Te Te Hf Te Te Te Te Hf Te Te Te Te Te Te Hf Te Te Te Te Hf Te Te Te Rh P Rh Rh P Rh Rh P Rh Rh P Rh Rh P Rh Rh P Rh Rh P Rh Rh P Rh Rh P Rh Rh P Rh Rh P Rh Rh P Rh Rh P Rh Rh P Rh Rh P Rh Rh P Rh", "substrate_atoms": 24, "positions_from_the_learned_potential_A": [[1.99, 2.04, 6.92], [1.99, 4.8, 6.91], [3.99, 10.29, 8.25], [3.99, 3.43, 8.6], [1.99, 7.73, 8.94], [1.99, 12.84, 8.94], [3.99, 5.97, 10.14], [3.99, 0.89, 10.14], [2.0, 10.28, 10.45], [1.99, 3.44, 10.79], [0.0, 11.66, 12.13], [0.0, 8.9, 12.13], [3.99, 2.05, 14.24], [3.99, 4.81, 14.24], [1.99, 9.82, 15.45], [1.99, 3.35, 15.93], [3.99, 7.47, 16.48], [3.97, 12.52, 15.67], [1.99, 5.63, 17.86], [2.02, 0.63, 16.91], [3.98, 10.21, 17.59], [3.99, 2.89, 18.11], [1.98, 11.91, 18.76], [1.98, 8.73, 19.25], [1.97, 1.68, 31.49], [1.97, 3.96, 30.83], [3.97, 2.81, 30.03], [1.97, 3.95, 28.49], [3.96, 2.8, 27.73], [1.97, 1.66, 26.97], [3.97, 2.8, 25.38], [1.98, 1.68, 24.63], [1.98, 3.96, 23.83], [1.98, 1.69, 22.32], [1.98, 3.94, 21.45], [3.98, 2.79, 20.73], [3.97, 11.96, 31.49], [3.96, 0.53, 30.83], [1.97, 13.1, 30.03], [3.97, 0.52, 28.49], [1.96, 13.09, 27.73], [3.97, 11.94, 26.97], [1.97, 13.09, 25.41], [3.97, 11.94, 24.69], [3.97, 0.52, 23.87], [3.97, 11.88, 22.4], [3.97, 0.56, 21.53], [1.98, 13.06, 20.99], [1.97, 8.53, 31.49], [1.97, 10.81, 30.83], [3.97, 9.67, 30.03], [1.97, 10.8, 28.49], [3.96, 9.66, 27.73], [1.97, 8.51, 26.97], [3.97, 9.62, 25.42], [1.97, 8.47, 24.67], [1.97, 10.76, 23.98], [1.98, 8.47, 22.36], [1.98, 10.81, 21.71], [3.99, 9.57, 20.79], [3.97, 5.1, 31.49], [3.96, 7.39, 30.83], [1.97, 6.24, 30.03], [3.97, 7.37, 28.49], [1.96, 6.23, 27.73], [3.97, 5.08, 26.97], [1.97, 6.21, 25.4], [3.98, 5.07, 24.62], [3.97, 7.33, 23.89], [3.98, 5.07, 22.24], [3.97, 7.29, 21.56], [1.99, 6.26, 20.58]], "relaxed_positions_A": [[1.99, 2.04, 6.92], [1.99, 4.8, 6.91], [3.99, 10.29, 8.25], [3.99, 3.43, 8.6], [1.99, 7.73, 8.94], [1.99, 12.84, 8.94], [3.99, 5.97, 10.14], [3.99, 0.89, 10.14], [2.0, 10.28, 10.45], [1.99, 3.44, 10.79], [0.0, 11.66, 12.13], [0.0, 8.9, 12.13], [3.99, 2.05, 14.24], [3.99, 4.81, 14.24], [1.99, 9.68, 15.56], [2.0, 3.35, 15.92], [4.0, 7.42, 16.61], [3.98, 12.47, 15.8], [1.98, 5.56, 17.93], [2.0, 0.66, 16.96], [3.99, 10.15, 17.72], [3.99, 2.77, 18.18], [1.99, 11.86, 18.86], [1.99, 8.62, 19.38], [1.99, 1.57, 31.62], [1.99, 3.85, 30.96], [3.99, 2.71, 30.16], [1.99, 3.84, 28.62], [3.98, 2.7, 27.86], [1.99, 1.55, 27.1], [3.99, 2.7, 25.52], [1.99, 1.58, 24.76], [1.99, 3.88, 23.96], [1.99, 1.59, 22.45], [1.99, 3.81, 21.59], [3.98, 2.67, 20.85], [3.99, 11.85, 31.62], [3.98, 0.43, 30.96], [1.99, 12.99, 30.16], [3.99, 0.42, 28.62], [1.98, 12.98, 27.86], [3.99, 11.84, 27.1], [1.99, 13.0, 25.54], [3.99, 11.85, 24.83], [3.98, 0.41, 23.99], [3.98, 11.76, 22.55], [3.98, 0.44, 21.66], [1.99, 12.97, 21.14], [1.99, 8.43, 31.62], [1.99, 10.71, 30.96], [3.99, 9.57, 30.16], [1.99, 10.7, 28.62], [3.98, 9.55, 27.86], [1.99, 8.41, 27.1], [3.99, 9.51, 25.55], [1.99, 8.37, 24.8], [1.99, 10.66, 24.13], [1.99, 8.41, 22.46], [1.99, 10.73, 21.88], [3.99, 9.53, 20.87], [3.99, 5.0, 31.62], [3.98, 7.28, 30.96], [1.99, 6.14, 30.16], [3.99, 7.27, 28.62], [1.98, 6.13, 27.86], [3.99, 4.98, 27.1], [1.99, 6.11, 25.53], [3.98, 4.97, 24.74], [3.99, 7.23, 24.0], [3.98, 4.97, 22.35], [3.99, 7.19, 21.7], [1.99, 6.24, 20.7]], "largest_force_eV_per_A": 0.057}, "run_times": ["structure search with the learned potential PET-MAD and D3 (72 atoms): 145 s on 16 vCPUs (Intel Xeon).", "r²SCAN+rVV10 relaxation of a slab in our DFT code, 3 runs (24 to 72 atoms): 28 to 363 s each on 16 vCPUs (AMD EPYC).", "r²SCAN+rVV10 single point of a slab in our DFT code, 3 runs (24 to 72 atoms): 27 to 92 s each on 16 vCPUs (AMD EPYC)."]}